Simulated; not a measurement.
{"formula": "Sr3Ge2B6O16", "space_group": "P-1", "property": "Seebeck coefficient against doping and temperature", "of": {"carriers": "electrons"}, "method": {"name": "Boltzmann equation at a constant relaxation time, on r²SCAN's bands with spin–orbit coupling", "program": "The DFT code and BoltzTraP2 26.3.1", "known_error": "In our only tests with gaps over 1 eV in r²SCAN, on three oxides and TiCoSb, whose gaps reach 2.2 eV, it fell short of all 14 measured coefficients, typically by a third. Our checks add no k-points between the lines that a note describes, so a value can occasionally be off by several times what they show, above all where many bands cross near an edge, as in a supercell."}, "notes": ["Each mass is that of one parabolic band with as many electrons and the same conductivity or Seebeck coefficient.", "The values without an axis are for grains of all orientations side by side. In so low a symmetry the axes are the conductivity's principal ones, which are found anew at each doping and temperature.", "While one sign of carrier conducts, the coefficient depends on how the relaxation time changes with energy, and not on its length. The second set of values has scattering in proportion to the density of states, which in doped crystals missed measurements by more, nearly always falling short, and sometimes had the wrong sign.", "The highest power factor is sought among the dopings of 10¹⁷ to 10²¹ per cm³ that give the coefficient the carriers' own sign, and leave the Fermi level within 0.5 eV of the gap.", "Doping only moves the Fermi level in the static crystal's bands, which is crude at 10²¹ per cm³. Phonon drag and polarons are left out, and whether the crystal can be so doped or so heated isn't calculated.", "The remaining notes are on the crystal's structure and ground state.", "The gap in r²SCAN is typically 20 to 30% too narrow, by our tests."], "values": {"net_doping_per_cm3": [1e+18, 1e+19, 1e+20, 1e+21], "seebeck_coefficient_microvolt_per_K": {"300 K": [-432, -239, -84, -18], "600 K": [-523, -327, -147, -35], "900 K": [-577, -379, -192, -51]}, "seebeck_coefficient_with_scattering_by_density_of_states_microvolt_per_K": {"300 K": [-384, -194, -52, 7], "600 K": [-471, -275, -100, 4], "900 K": [-520, -323, -137, -3]}, "seebeck_coefficient_by_axis_microvolt_per_K": {"best conducting": {"300 K": [-432, -240, -85, -25], "600 K": [-526, -329, -150, -49], "900 K": [-583, -386, -199, -70]}, "second": {"300 K": [-430, -238, -82, -21], "600 K": [-520, -323, -143, -37], "900 K": [-570, -373, -184, -50]}, "third": {"300 K": [-432, -239, -84, -1], "600 K": [-523, -327, -147, -7], "900 K": [-576, -379, -189, -15]}}, "conductivity_over_relaxation_time_1e18_per_ohm_m_s": {"300 K": [0.044, 0.44, 4.1, 27], "600 K": [0.041, 0.41, 3.9, 25], "900 K": [0.038, 0.38, 3.6, 24]}, "conductivity_over_relaxation_time_by_axis_1e18_per_ohm_m_s": {"best conducting": {"300 K": [0.048, 0.48, 4.5, 34], "600 K": [0.046, 0.45, 4.4, 33], "900 K": [0.043, 0.43, 4.1, 32]}, "second": {"300 K": [0.045, 0.44, 4.1, 26], "600 K": [0.041, 0.41, 3.8, 25], "900 K": [0.037, 0.37, 3.5, 23]}, "third": {"300 K": [0.039, 0.39, 3.7, 20], "600 K": [0.037, 0.37, 3.5, 19], "900 K": [0.034, 0.34, 3.2, 17]}}, "fermi_level_above_the_conduction_band_bottom_eV": {"300 K": [-0.07, 0.0, 0.12, 0.46], "600 K": [-0.19, -0.06, 0.09, 0.45], "900 K": [-0.33, -0.15, 0.06, 0.44]}, "conductivity_mass_in_electron_masses": {"300 K": [0.64, 0.65, 0.69, 1.1], "600 K": [0.68, 0.69, 0.72, 1.1], "900 K": [0.74, 0.74, 0.78, 1.2]}, "seebeck_mass_in_electron_masses": {"300 K": [0.62, 0.62, 0.63, 0.59], "600 K": [0.63, 0.63, 0.64, 0.58], "900 K": [0.64, 0.64, 0.64, 0.57]}, "highest_power_factor_over_relaxation_time_1e10_W_per_m_K2_s": {"300 K": 3.2, "600 K": 8.4, "900 K": 14}, "doping_at_that_power_factor_per_cm3": {"300 K": 4e+19, "600 K": 1e+20, "900 K": 2e+20}, "seebeck_coefficient_at_that_power_factor_microvolt_per_K": {"300 K": -137, "600 K": -142, "900 K": -153}, "gap_of_these_bands_eV": 5.37}, "structure": {"cell": {"a": 5.005, "b": 7.343, "c": 8.483, "alpha": 76.49, "beta": 77.2, "gamma": 89.74}, "sites": [["Sr", "1a", 0, 0, 0], ["Sr", "2i", 0.0967, 0.593, 0.7575], ["Ge", "2i", 0.2991, 0.1856, 0.553], ["B", "2i", 0.2707, 0.7422, 0.3042], ["B", "2i", 0.46, 0.3117, 0.9606], ["B", "2i", 0.4611, 0.0903, 0.2409], ["O", "2i", 0.0293, 0.3074, 0.6406], ["O", "2i", 0.1869, 0.3216, 0.9883], ["O", "2i", 0.266, 0.1827, 0.3535], ["O", "2i", 0.2935, 0.9639, 0.6885], ["O", "2i", 0.3312, 0.9347, 0.2043], ["O", "2i", 0.3748, 0.6112, 0.1974], ["O", "2i", 0.3871, 0.704, 0.454], ["O", "2i", 0.409, 0.7719, 0.9147]], "relaxed_in": "r²SCAN", "starting_structure": "a measured one from the Crystallography Open Database"}, "ground_state": {"method": "r²SCAN", "program": "dft", "energy_above_hull_meV_per_atom": 0, "magnetic_order": "none"}, "notes_on_the_results": {"notes": ["The bands have a gap of 5.37 eV, against a gap of 5.37 eV without spin–orbit coupling.", "Within 0.3 eV of their bottom, the conduction bands have minima at Γ (one valley).", "The sums count the calculated bands' states within 1.2 eV of the band edges, with BoltzTraP2's limit on the Fermi function's argument (fd._FD_XMAX) set to 60. For the second set, our script finds the mean squared velocity at each energy in bins of 0.005 meV, on up to eight randomly shifted k-meshes.", "BoltzTraP2 interpolated the bands from 1,074 k-points that symmetry leaves distinct, and misses further points near the edges by about 1 meV. The crystal's lattice planes lie up to 8.0 Å apart, so each k-point near a band edge was put on a line of 16 across the zone, at right angles to those planes. As a check, the sums were repeated with lines of half as many, and with a Fourier series that is smoother from one line to the next, each time with other random shifts. That changes the given tables of Seebeck coefficients and conductivities by 1% or less, with a coefficient's size taken as at least 86 μV/K and at most 500."]}, "run_times": {"this_property": ["r²SCAN+SOC single point with band energies, 8 runs (27 atoms, 36 k-points): from 28 s (bands at 7 k-points) to 4.7 min (bands at 188 k-points) on 16 vCPUs, summing to 23 min.", "BoltzTraP2, band interpolation and Boltzmann transport, 3 runs (27 atoms, 14 bands): from 51 s (538 irreducible k-points) to 64 s (1,074 irreducible k-points) on 4 vCPUs (AMD EPYC), summing to 2.9 min.", "BoltzTraP2, band interpolation and search for valleys (27 atoms, 14 bands, 140 irreducible k-points): 5 s on 4 vCPUs (AMD EPYC).", "Together these used 6.3 vCPU-hours."]}}